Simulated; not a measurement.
{"formula": "Mo5SiB2", "space_group": "I4/mcm", "property": "relaxed structure and formation energy", "method": {"name": "r²SCAN", "program": "dft", "known_error": "On alloys and other crystals with few anions or none in our tests, it missed measured formation enthalpies by 0.05 eV per atom and volumes by 1.5% on average. Its competing phases and elements may have used one too. Put on one zero, their energies agreed within 0.13 meV per atom in nine of ten, but about one magnetic run in fifty ended in another state."}, "notes": ["A learned potential took the relaxation's first steps, and DFT finished it. No distortion of lower symmetry was looked for, except any that an order of spins or orbitals brings, so the crystal may be unstable against one.", "The hull is built from a list of measured and predicted phases of these elements, in the same method. Most of those were relaxed by a learned potential and then loosely by DFT, which in a few left the potential's cell as it was.", "In our tests the cohesive energies of 22 transition metals missed by 0.4 eV per atom on average, and a compound carries its elements' errors in proportion.", "The states at the Fermi level are averaged over about 0.1 eV.", "A label such as Mo1 counts that element's sites, in the structure's order.", "The formation energy is relative to bcc Mo, diamond Si and α-rhombohedral B.", "Our list of phases has no other structure of this formula, so none was compared."], "values": {"formation_energy_eV_per_atom": -0.424, "energy_above_hull_meV_per_atom": 3, "cohesive_energy_eV_per_atom": 6.07, "band_gap_eV": 0.0, "states_at_fermi_level_per_eV_per_atom": 0.57, "unenhanced_sommerfeld_coefficient_mJ_per_K2_per_mol_of_atoms": 1.34, "density_g_per_cm3": 8.74, "volume_Å3_per_atom": 12.57, "magnetic_order": "none", "dimensions_of_bonding": 3, "is_polar": false, "nearest_neighbours_Å": {"B–B": 2.04, "Mo–B": 2.32, "Mo–Si": 2.56}, "neighbours": {"Mo1": "4 B at 2.40 Å, 8 Mo at 2.73 Å and 2 Si at 2.77 Å", "Mo2": "3 B (2 at 2.32 and 1 at 2.39 Å), 2 Si at 2.56 Å and 11 Mo at 2.73 to 3.18 Å", "Si": "10 Mo (8 at 2.56 and 2 at 2.77 Å)", "B": "1 B at 2.04 Å and 8 Mo (4 at 2.32, 2 at 2.39 and 2 at 2.40 Å)"}, "lowest_mixture_of_other_formulas": [{"formula": "MoB", "space_group": "I4_1/amd", "share_of_atoms": 0.5, "formation_energy_eV_per_atom": -0.525, "structure_is_from": "the Materials Project"}, {"formula": "Mo3Si", "space_group": "Pm-3n", "share_of_atoms": 0.5, "formation_energy_eV_per_atom": -0.329, "structure_is_from": "the Materials Project"}], "energy_above_that_mixture_meV_per_atom": 3}, "measured": ["Measured at an unlisted temperature: a = 6.010 Å and c = 11.049 Å (Acta Chemica Scandinavica, 1958; COD 1510767). The relaxed volume is 0.8% larger. In the measured cell, the relaxed fractional coordinates put every atom within 0.05 Å of its measured place.", "The measured bulk modulus is 277 GPa (quoted by Hadi et al., arXiv:1607.06199, 2016).", "The measured isotropic shear modulus is 151 GPa (quoted by Hadi et al., arXiv:1607.06199, 2016).", "The measured isotropic Young's modulus is 383 GPa (quoted by Hadi et al., arXiv:1607.06199, 2016).", "The measured isotropic Poisson's ratio is 0.27 (quoted by Hadi et al., arXiv:1607.06199, 2016).", "The measured electron–phonon coupling is 0.572, by McMillan's formula from the critical temperature, on a polycrystal (Machado et al., Solid State Communications, 2011).", "The measured superconducting critical temperature is 5.8 K (quoted by McGuire and Parker, arXiv:1603.02892, 2016).", "The measured Sommerfeld coefficient is 16.96 mJ/K² per mole of formula units, from the heat capacity (quoted by McGuire and Parker, arXiv:1603.02892, 2016).", "The measured elastic constants are C₁₁ = 480 GPa, C₁₂ = 166 GPa, C₁₃ = 197 GPa, C₃₃ = 415 GPa, C₄₄ = 174 GPa and C₆₆ = 143 GPa (quoted by Hadi et al., arXiv:1607.06199, 2016).", "Measured: Sommerfeld coefficient 2.12 mJ/(K² mol of atoms) (from the heat capacity).", "Measured: band gap 0 eV (Mo5SiB2 type (T2 phase), a metal, no gap).", "Measured: density 8.8 g/cm³ (T2, tetragonal D8).", "Measured: density 8.81 g/cm³ (T2).", "Measured: volume 12.47 Å³/atom (diffraction).", "Measured: volume 12.46 Å³/atom (diffraction)."], "structure": {"cell": {"a": 6.021, "c": 11.098}, "sites": [["Mo", "4c", 0, 0, 0], ["Mo", "16l", 0.1653, 0.6653, 0.1389], ["Si", "4a", 0, 0, 0.25], ["B", "8h", 0.3804, 0.8804, 0]], "relaxed_in": "r²SCAN", "before_relaxation": {"source": "a measured one from the Crystallography Open Database", "space_group": "I4/mcm", "cell": {"a": 6.01, "c": 11.049}, "sites": [["Mo", "4c", 0, 0, 0], ["Mo", "16l", 0.1653, 0.6653, 0.1388], ["Si", "4a", 0, 0, 0.25], ["B", "8h", 0.375, 0.875, 0]]}}, "notes_on_the_results": {"notes": ["The relaxed crystal is itself among the listed phases, one from the Materials Project, and the Materials Project or the COD lists a sample in its space group.", "No lower state came from starting with parallel or opposed spins."]}, "run_times": {"relaxation_and_ground_state": ["r²SCAN single point, 7 runs (16 atoms): from 12 s (200 k-points, light settings) to 21 s (200 k-points, spin-polarised, light settings) on 4 vCPUs (AMD EPYC), summing to 1.8 min.", "r²SCAN single point, 4 runs (spin-polarised, light settings): from 8 s to 14 s (both of those: 16 atoms, 200 k-points) on 16 vCPUs, summing to 44 s.", "r²SCAN relaxation, 2 runs (16 atoms): 7 s (200 k-points, 6 steps) and 13 s (432 k-points, 5 steps) on 16 vCPUs (AMD EPYC).", "r²SCAN single point with band energies (16 atoms, 245 k-points, bands at 105 k-points): 7 s on 16 vCPUs (AMD EPYC).", "Together these used 26 vCPU-minutes."]}}